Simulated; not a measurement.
{"formula": "CaMg3Pd4", "space_group": "P4/mmm", "property": "optical response and colour of a metal", "method": {"name": "r²SCAN", "program": "dft", "known_error": "In our tests on 21 metals, its reflectance near 633 nm missed the measured one by 4 percentage points in the median, but by 19 to 28 in copper, TiN and AuAl₂, and in an earlier test by 38 in VN."}, "notes": ["The spectrum is that of independent particles, without local fields or spin–orbit coupling. The free electrons' damping isn't calculated, but taken as 0.1 eV. The transitions between bands are smeared by 0.1 eV, and their lifetimes, which would smooth peaks and dips, are left out.", "A reflectance is a flat surface's at normal incidence, and the colour is that of its mirror reflection in daylight. They and ε are means over polarisations. The film is free-standing and has that mean ε, and the sunlight is AM1.5G. The sphere is far smaller than the wavelength, and a value for a range is a mean over photon energy.", "The lowest plasmon is taken as the first energy at which ε₁ rises through zero with an ε₂ under 2, or under 5 if that zero is sharp."], "structure": {"cell": {"a": 4.546, "c": 6.621}, "sites": [["Ca", "1a", 0, 0, 0], ["Mg", "1b", 0, 0, 0.5], ["Mg", "1c", 0.5, 0.5, 0], ["Mg", "1d", 0.5, 0.5, 0.5], ["Pd", "4i", 0, 0.5, 0.269]], "relaxed_in": "r²SCAN", "starting_structure": "a calculated one from the Alexandria database"}, "values": {"unscreened_plasma_energy_of_free_electrons_eV": 5.65, "least_unscreened_plasma_energy_over_polarisations_eV": 3.81, "polarisation_of_plasmon_and_onset": "across c", "lowest_plasmon_eV": null, "interband_onset_eV": null, "reflectance_percent": {"450 nm": 58, "550 nm": 62, "633 nm": 64, "650 nm": 65}, "permittivity_at_633_nm": {"ε1": -8.2, "ε2": 9.6}, "interband_ε2": {"0.5 eV": 142, "0.75 eV": 52, "1 eV": 19, "1.25 eV": 9.8, "1.5 eV": 6.6, "2 eV": 9.3, "3 eV": 5.7, "5 eV": 3.8}, "plasmonic_quality_−ε1/ε2_at_633_nm": 0.85, "colour_CIELAB": {"L*": 83, "a*": -1, "b*": 4, "C*": 4}, "sunlight_absorbed_by_an_opaque_piece_percent": 25, "daylight_through_a_10_nm_film_percent": 39, "width_of_hyperbolic_range_eV": 0.0, "absorption_of_a_small_sphere_in_water_um2_per_um3": {"400 to 700 nm": 32, "700 to 1350 nm": 3.5}, "mean_interband_ε2_from_800_to_2500_nm": 38}, "ground_state": {"method": "r²SCAN", "program": "dft", "energy_above_hull_meV_per_atom": 44, "magnetic_order": "none"}, "notes_on_the_results": {"notes": ["The free electrons' plasma energy is 5.65 eV (6.4 across c and 3.8 along c). The plasmon is given for light polarised across c, where the crystal conducts best. That polarisation's ε₁ first rises through zero at 6.45 eV, but with an ε₂ of 2.1 that is too damped to count as a plasmon. With such a loss a zero counts only if its width is under a fifth of its energy, and this one's width is 2.24 eV. That polarisation has no plasmon up to 24 eV.", "Up to 8 eV, the mean ε₂ of the transitions between bands has a local peak of 9.5 at 2.1 eV. For light polarised across c, the ε₂ of the transitions between bands is already over 1 at 0.3 eV, the lowest energy that is looked at, so no onset is given.", "The absorption of a small sphere of it in water has no strong, clear peak between 0.5 and 5 eV, but rises to 107 μm² per μm³ by 5 eV. The sphere's plasmon needs ε₁ near −3.5 and a small ε₂.", "From 7.58 eV to 8 eV, the highest that is looked at, ε₁ is negative for one polarisation and positive for another, and that is the widest of several such stretches. But to count as hyperbolic it has to be larger in size than ε₂ in both, and no such range is 0.05 eV wide. Within that stretch it comes nearest at 7.76 eV, where ε is 0.60 + 2.5i across c and −0.62 + 3.0i along c."]}, "run_times": {"this_property": ["r²SCAN single point with independent-particle optics (8 atoms, 490 k-points, 245-point k-mesh for the optics, 126 bands, k·p interpolation between the k-points): 65 s on 4 vCPUs (AMD EPYC)."]}}